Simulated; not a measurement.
{"material": "amorphous HfSiO₄", "defect": "Bi in place of Hf", "method": "These results are calculated by density functional theory, in the hybrid HSE06 unless a key names another functional. The film is modelled by 6 periodic cells, with no surface, which were chosen from 8 for a low energy, a wide gap and few dangling bonds. First the learned potential PET-MAD-S 1.6 quenched them from the melt at about 70 K/ps, with springs to keep hot anions from pairing. r²SCAN then aged each by keeping whichever of over 100 local disturbances lowered it, and r²SCAN+rVV10 relaxed it to zero stress. Plain r²SCAN then relaxed its atoms once more. Each site is a random Hf atom of a cell. The film only relaxes about the defect, and isn't melted or annealed with it, so an impurity that was there during growth may be bonded otherwise. Our plane-wave PAW DFT code relaxed each charge at fixed volume and spin, first in r²SCAN (500 eV) from distorted starts and from the neighbouring charges' structures, and then in HSE06 (450 eV) from the best of those, at Γ. Spin–orbit coupling and zero-point motion are left out. Charged cells have Kumagai and Oba's correction, and vertical levels that of Gake et al., both in our own code, with the film's dielectric constants from perturbation theory in r²SCAN, at Γ in one to three of its cells.", "known_error": "In our tests, mostly on vacancies, H and main-group guests in oxides and nitrides, a site's thermodynamic level in HSE06 moved by 0.05 eV in VASP at the same structures (root mean square), by 0.2 in a cell four times as large, and by 0.2 with 60% more starts, which moved a mean of six sites by 0.1. Most hardly moved, and a few by 1 eV or more. Those starts moved HSE06's vertical levels by 0.4 eV, and formation energies in both HSE06 and r²SCAN by 0.2, apart from two sites in Si₃N₄. Where we compared them, HSE06's gaps of such cells lay from about 1.5 eV under measured ones (SiO₂ and AlN) to about 1 over (Nb₂O₅), so whether a level near an edge is in a real film's gap isn't settled.", "check_against_measurements": "In HSE06, eleven vertical levels in amorphous oxides were 0.9 eV from measured absorption, photoemission and detrapping energies (root mean square), which misses our bar of 0.6, though an absorption also has the attraction that these leave out. The error in a change was 1.2 eV, against 2.1 for predicting none. HSE06's thermodynamic levels in two silicate glasses failed against redox potentials in melts: under 80% of pairs were in order, and changes were worse than predicting none. A melt compensates each charge and these cells don't, and the errors follow the defect's charge, by about 1 eV for each unit.", "definitions": "A level is the Fermi level at which two relaxed charges are equal in energy, whatever barrier lies between them. A vertical level keeps the atoms of its first charge, and has no attraction between electron and hole. Each method's edges are its own highest filled and lowest empty levels of the same cell with nothing added. They can be tail states, and they and the film's own traps can lie on the miscoordinated atoms that a fast quench leaves. U is the level at which a charge gains an electron less that at which it loses one. It is given only at sites where every carrier is on or beside the defect, and the spin on the Bi changes in both steps with no bond between anions made or broken, so its mean needn't be the difference of the mean levels. A carrier counts as spread if under about half of it lies in a sphere of 15 atoms' volume. So small a cell can't hold a shallow, hydrogen-like state. A state with no unpaired electron is spin-restricted. Each method has its own state of each charge, which is the lowest that it found, except that one with a spread carrier has to be 0.7 eV lower to count, and one with a carrier trapped elsewhere 0.5 eV. Charges that weren't tried can be lower, as the film itself can trap further carriers. A bond is any contact within 0.45 Å of the covalent radii's sum that no third atom bridges at over 80°. Formation energies have the Fermi level at the method's own valence edge, and exchange atoms with rhombohedral Bi and hcp Hf. They leave out what the glass itself gained, where undoing the defect shows a gain. If the Bi held all the change, its formal valence would be the charge plus 4. An atom's spin or share is that in its Voronoi cell.", "charges_tried": ["+1", "0", "−1", "−2"], "site": "3 of 6", "place_angstrom": [2.42, 6.29, 8.42], "bonds_of_the_Hf_that_was_there_in_r2scan": "O at 1.96, O at 2.01, O at 2.02, O at 2.03, O at 2.30, O at 2.31 Å", "the_host_cells_atoms_by_number_of_bonds_in_r2scan": {"Hf": {"5": 3, "6": 9, "7": 6}, "O": {"2": 35, "3": 35, "4": 2}, "Si": {"4": 18}}, "structure_before_relaxing_made_from_the_r2scan_host": {"lattice_angstrom": [[11.518, -0.113, 0.34], [-0.113, 11.461, 0.199], [0.34, 0.199, 11.289]], "positions_angstrom": {"Hf1": [7.66, 9.2, 2.18], "Hf2": [6.88, 6.23, 3.73], "Hf3": [9.66, 10.24, 7.6], "Hf4": [7.88, 3.55, 4.8], "Hf5": [10.28, 5.76, 9.98], "Hf6": [1.87, 8.16, 2.47], "Hf7": [10.61, 1.58, 5.61], "Hf8": [9.3, 8.92, 10.45], "Hf9": [7.27, 6.75, 11.38], "Hf10": [7.3, 0.22, 5.04], "Hf11": [2.53, 3.62, 5.85], "Hf12": [1.2, 1.51, 1.29], "Hf13": [11.29, 7.45, 7.28], "Hf14": [5.84, 5.38, 6.86], "Hf15": [1.48, 0.86, 7.5], "Hf16": [9.59, 0.59, 2.69], "Hf17": [4.98, 1.98, 6.75], "O18": [6.54, 9.59, 6.0], "O19": [5.34, 0.03, 6.17], "O20": [5.98, 5.49, 8.83], "O21": [7.21, 1.67, 10.68], "O22": [5.86, 9.75, 2.57], "O23": [10.62, 7.07, 11.47], "O24": [10.53, 7.1, 2.91], "O25": [0.44, 6.56, 8.76], "O26": [6.72, 6.99, 5.91], "O27": [11.37, 9.42, 6.47], "O28": [9.76, 3.47, 5.84], "O29": [6.53, 2.09, 5.36], "O30": [7.47, 4.14, 2.76], "O31": [2.27, 10.68, 8.38], "O32": [4.5, 3.94, 6.6], "O33": [4.78, 9.69, 8.24], "O34": [9.92, 5.5, 7.9], "O35": [4.1, 11.14, 3.84], "O36": [10.92, 6.75, 5.5], "O37": [9.6, 9.0, 1.24], "O38": [0.94, 3.48, 1.36], "O39": [8.79, 10.44, 9.35], "O40": [4.07, 6.64, 6.83], "O41": [8.59, 7.06, 9.86], "O42": [3.47, 5.2, 9.66], "O43": [3.64, 10.18, 10.57], "O44": [4.86, 0.98, 9.79], "O45": [3.94, 9.11, 5.83], "O46": [4.98, 6.28, 3.23], "O47": [0.95, 9.36, 3.75], "O48": [2.9, 8.11, 9.14], "O49": [2.88, 7.24, 4.4], "O50": [5.47, 6.03, 11.29], "O51": [6.28, 4.71, 4.91], "O52": [9.72, 2.86, 8.24], "O53": [4.51, 0.02, 1.01], "O54": [0.67, 8.42, 0.95], "O55": [7.76, 8.18, 4.07], "O56": [0.88, 2.35, 5.79], "O57": [3.36, 9.27, 2.07], "O58": [7.47, 6.99, 1.95], "O59": [11.11, 0.34, 1.5], "O60": [1.78, 7.71, 6.72], "O61": [3.01, 4.6, 4.2], "O62": [3.63, 1.87, 4.95], "O63": [3.06, 2.02, 7.4], "O64": [8.87, 5.54, 4.36], "O65": [5.37, 3.51, 10.48], "O66": [1.83, 4.95, 7.04], "O67": [8.08, 4.77, 0.2], "O68": [8.18, 10.69, 3.71], "O69": [2.5, 6.3, 2.16], "O70": [0.56, 1.94, 8.87], "O71": [9.82, 1.42, 10.4], "O72": [8.67, 0.18, 6.36], "O73": [10.49, 8.63, 8.75], "O74": [10.81, 3.91, 10.33], "O75": [2.63, 1.03, 11.13], "O76": [8.84, 8.62, 6.59], "O77": [10.95, 2.26, 3.45], "O78": [10.83, 11.32, 4.65], "O79": [7.52, 8.84, 11.43], "O80": [8.19, 11.25, 1.25], "O81": [11.07, 0.33, 7.19], "O82": [8.67, 1.66, 4.22], "O83": [1.79, 11.28, 5.4], "O84": [9.98, 4.26, 1.9], "O85": [8.54, 2.22, 1.32], "O86": [6.26, 2.34, 8.23], "O87": [11.47, 4.84, 3.86], "O88": [7.74, 4.32, 6.9], "O89": [2.12, 1.01, 2.9], "Si90": [3.19, 7.68, 5.93], "Si91": [7.57, 8.34, 5.68], "Si92": [10.4, 6.05, 4.17], "Si93": [11.27, 3.71, 2.73], "Si94": [9.3, 4.13, 7.3], "Si95": [10.69, 7.78, 1.45], "Si96": [8.47, 3.89, 1.51], "Si97": [5.95, 2.17, 9.79], "Si98": [3.33, 9.64, 9.08], "Si99": [4.42, 10.41, 2.42], "Si100": [5.05, 9.92, 6.68], "Si101": [5.02, 5.05, 10.07], "Si102": [3.41, 5.94, 3.43], "Si103": [0.46, 10.37, 4.87], "Si104": [4.0, 0.22, 10.91], "Si105": [8.57, 1.3, 11.39], "Si106": [2.99, 0.63, 4.18], "Si107": [10.66, 2.5, 9.55], "Bi108": [2.42, 6.29, 8.42]}}, "gap_in_hse06_ev": 6.04, "gap_in_r2scan_ev": 4.88, "levels": [{"charges": "+1/0", "above_valence_edge_in_hse06_ev": 2.06, "below_conduction_edge_in_hse06_ev": 3.97, "above_valence_edge_in_r2scan_ev": 1.22}, {"charges": "0/−1", "above_valence_edge_in_hse06_ev": 1.1, "below_conduction_edge_in_hse06_ev": 4.93, "above_valence_edge_in_r2scan_ev": 0.38}, {"charges": "−1/−2", "above_valence_edge_in_hse06_ev": 5.76, "below_conduction_edge_in_hse06_ev": 0.28, "above_valence_edge_in_r2scan_ev": 4.92}, {"charges": "+1/−1", "above_valence_edge_in_hse06_ev": 1.58, "below_conduction_edge_in_hse06_ev": 4.45, "above_valence_edge_in_r2scan_ev": 0.8}], "vertical_levels": [{"from_charge": "+1", "to_charge": "0", "above_valence_edge_in_hse06_ev": 3.65, "below_conduction_edge_in_hse06_ev": 2.39}, {"from_charge": "0", "to_charge": "+1", "above_valence_edge_in_hse06_ev": 0.59, "below_conduction_edge_in_hse06_ev": 5.45}, {"from_charge": "0", "to_charge": "−1", "above_valence_edge_in_hse06_ev": 3.48, "below_conduction_edge_in_hse06_ev": 2.56}, {"from_charge": "−2", "to_charge": "−1", "above_valence_edge_in_hse06_ev": 4.11, "below_conduction_edge_in_hse06_ev": 1.93}], "u_by_charge_in_hse06_ev": {"0": -0.96, "−1": 4.66}, "states_in_hse06": [{"charge": "+1", "unpaired_electrons": 0, "lowest_of_the_charges_tried_at_fermi_levels": "below 1.58 eV", "formation_energy_in_r2scan_ev": 7.63, "correction_included_in_hse06_ev": 0.15, "bonds_of_the_added_Bi": "O at 2.00, O at 2.00, O at 2.02, O at 2.05, O at 2.28, O at 2.29 Å", "unpaired_electrons_tried_in_either_method": [0], "starts": {"HSE06": 1, "r²SCAN": 13}, "largest_force_ev_per_angstrom": 0.025, "relaxed_positions_of_atoms_that_moved_over_0.15_angstrom": {"O20": [5.82, 5.5, 8.81], "O42": [3.35, 5.17, 9.8], "O48": [2.87, 8.06, 9.31]}}, {"charge": "0", "unpaired_electrons": 1, "carriers": "on or beside the defect", "formation_energy_in_r2scan_ev": 8.85, "bonds_of_the_added_Bi": "O at 2.13, O at 2.13, O at 2.13, O at 2.13, O at 2.50, O at 2.58 Å", "atoms_with_most_spin": [{"atom": "O42", "spin": 0.24, "from_the_added_atom_angstrom": 2.1, "bonds": "Si at 1.62, Bi at 2.13 Å"}, {"atom": "O66", "spin": 0.23, "from_the_added_atom_angstrom": 2.1, "bonds": "Hf at 1.94, Bi at 2.13 Å"}, {"atom": "Bi108", "spin": 0.2}, {"atom": "O48", "spin": 0.16, "from_the_added_atom_angstrom": 2.1, "bonds": "Si at 1.60, Bi at 2.13 Å"}], "unpaired_electrons_tried_in_either_method": [1], "starts": {"HSE06": 1, "r²SCAN": 13}, "largest_force_ev_per_angstrom": 0.044, "relaxed_positions_of_atoms_that_moved_over_0.15_angstrom": {"O20": [5.65, 5.49, 8.8], "O40": [4.18, 6.67, 6.62], "O42": [3.35, 4.97, 10.07], "O48": [2.77, 8.15, 9.35], "O65": [5.5, 3.5, 10.56], "Bi108": [2.52, 6.2, 8.54]}}, {"charge": "−1", "unpaired_electrons": 0, "carriers": "on or beside the defect", "lowest_of_the_charges_tried_at_fermi_levels": "above 1.58 eV and below 5.76 eV", "formation_energy_in_r2scan_ev": 9.23, "correction_included_in_hse06_ev": 0.08, "bonds_of_the_added_Bi": "O at 2.07, O at 2.08, O at 2.15 Å", "unpaired_electrons_tried_in_either_method": [0, 2], "starts": {"HSE06": 1, "r²SCAN": 22}, "largest_force_ev_per_angstrom": 0.032, "relaxed_positions_of_atoms_that_moved_over_0.15_angstrom": {"Hf3": [9.96, 9.83, 7.53], "Hf5": [10.18, 5.57, 10.15], "Hf7": [10.48, 1.46, 5.95], "Hf8": [9.47, 8.74, 10.4], "Hf10": [7.41, 0.18, 5.17], "Hf11": [2.42, 3.68, 5.95], "Hf13": [11.82, 6.61, 7.46], "O23": [10.61, 6.99, 11.59], "O24": [10.5, 7.18, 3.07], "O25": [0.53, 6.13, 9.19], "O27": [11.48, 9.45, 6.25], "O33": [4.69, 9.55, 8.21], "O34": [10.0, 5.25, 8.08], "O36": [10.96, 6.56, 5.65], "O38": [0.92, 3.63, 1.14], "O39": [9.05, 10.2, 9.28], "O40": [4.27, 6.68, 6.49], "O44": [4.74, 1.13, 9.81], "O47": [0.96, 9.66, 3.52], "O48": [2.79, 8.14, 9.4], "O50": [5.37, 6.15, 11.18], "O52": [9.79, 2.59, 8.08], "O54": [0.69, 8.24, 1.01], "O56": [0.84, 2.28, 5.95], "O60": [1.88, 7.82, 6.79], "O66": [1.34, 5.07, 6.74], "O71": [9.7, 1.2, 10.33], "O72": [8.83, 0.06, 6.44], "O73": [10.66, 8.24, 8.69], "O74": [10.49, 3.65, 10.35], "O76": [8.82, 8.63, 6.44], "O77": [10.9, 2.32, 3.03], "O78": [10.89, 11.53, 4.68], "O81": [11.14, 0.17, 7.35], "O82": [8.8, 1.65, 4.38], "O84": [9.93, 4.38, 1.69], "O87": [11.42, 4.86, 3.71], "O89": [2.15, 1.24, 2.86], "Si93": [11.23, 3.82, 2.49], "Si103": [0.52, 10.51, 4.78], "Si107": [10.58, 2.28, 9.53], "Bi108": [2.17, 6.51, 10.52]}}, {"charge": "−2", "unpaired_electrons": 1, "carriers": "on or beside the defect", "lowest_of_the_charges_tried_at_fermi_levels": "above 5.76 eV", "formation_energy_in_r2scan_ev": 14.16, "correction_included_in_hse06_ev": 0.55, "bonds_of_the_added_Bi": "O at 2.14, O at 2.14 Å", "atoms_with_most_spin": [{"atom": "Bi108", "spin": 0.6}], "other_minima": [{"uncorrected_energy_over_this_in_hse06_ev": 0.26, "unpaired_electrons": 1}], "unpaired_electrons_tried_in_either_method": [1], "starts": {"HSE06": 2, "r²SCAN": 25}, "largest_force_ev_per_angstrom": 0.019, "relaxed_positions_of_atoms_that_moved_over_0.15_angstrom": {"Hf3": [9.93, 9.87, 7.54], "Hf5": [10.25, 5.59, 10.11], "Hf7": [10.47, 1.47, 5.9], "Hf8": [9.48, 8.77, 10.39], "Hf10": [7.39, 0.18, 5.15], "Hf11": [2.42, 3.69, 5.96], "Hf13": [11.83, 6.63, 7.48], "O23": [10.53, 7.01, 11.61], "O24": [10.47, 7.16, 3.08], "O25": [0.43, 6.2, 9.08], "O27": [11.44, 9.46, 6.25], "O33": [4.69, 9.57, 8.22], "O34": [9.93, 5.26, 8.05], "O36": [10.91, 6.57, 5.66], "O38": [0.93, 3.61, 1.2], "O39": [8.97, 10.22, 9.28], "O40": [4.27, 6.68, 6.51], "O44": [4.75, 1.1, 9.8], "O47": [0.97, 9.64, 3.52], "O48": [2.64, 8.2, 9.27], "O52": [9.77, 2.59, 8.09], "O54": [0.67, 8.24, 1.04], "O60": [1.86, 7.86, 6.71], "O65": [5.54, 3.54, 10.45], "O66": [1.35, 5.09, 6.7], "O71": [9.74, 1.19, 10.33], "O72": [8.81, 0.1, 6.42], "O73": [10.67, 8.36, 8.71], "O74": [10.52, 3.65, 10.35], "O77": [10.9, 2.31, 3.09], "O78": [10.88, 11.52, 4.66], "O81": [11.12, 0.2, 7.32], "O82": [8.77, 1.64, 4.35], "O84": [9.93, 4.35, 1.73], "O89": [2.15, 1.21, 2.86], "Si93": [11.23, 3.8, 2.54], "Si103": [0.51, 10.5, 4.78], "Si107": [10.59, 2.3, 9.52], "Bi108": [2.48, 6.68, 10.77]}}]}